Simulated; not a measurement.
{"material": "amorphous Ge₃₈Te₆₂", "family": "selector and phase-change alloys", "design": {"base": "Te", "second": "Ge", "second_percent": 38, "third": null, "third_percent": 0, "fourth": null, "fourth_percent": 0}, "nominal_atomic_percent": {"Ge": 38.0, "Te": 62.0}, "method": "One cell of this glass, which learned potentials quenched from the melt and DFT then relaxed. One cell's values scatter about the glass's. The melts were cooled under a load, which was chosen to bring six trial glasses near their measured densities. So fast a quench leaves more disorder than a real glass has, and the composition may really crystallise or unmix. VASP then calculated the cells in r²SCAN+rVV10 at one k-point, without spin. A cell counts as relaxed if no force is over 0.15 eV/Å. A learned potential proposes how the ions follow a strain or a field, and directions in which it slides are pinned. That can leave one cell's modulus a fifth too high. The moduli are Voigt's averages, an upper bound. Neighbours are counted within 0.4 Å of the sum of their covalent radii but not across four-membered rings, and their means are over the atoms. The mean bond length averages each kind of bond's median. The formation energy is from the elements' crystals and molecules, whose runs had their own cutoff and k-meshes, with no correction. The electrons' responses are plain r²SCAN's. The spectrum is of independent electrons on a finer mesh, with the empty bands raised by HSE06's shift. Tauc's line is fitted where α is 100,000 to 400,000 per cm. The index is at 1550 nm, from that spectrum alone. The index leaves out the defects' absorption, below the Tauc gap or under 0.25 eV in r²SCAN. A nearly gapless cell's index can be a fifth from the others'.", "check_against_measurements": {"summary": "Against measurements on chalcogenide films and glasses, this method's mean error, and its root-mean-square error in a change, were: density 3% low and 4% (32 cases, and 1 with no value); Young's modulus 14% low and 20% (32 cases); index 7% high and 11% (18 cases); dielectric constant κ 4% high and 24% (8 cases, and 2 with no value); Tauc gap 22% low and 29% (27 cases). Over amorphous materials of all sorts, they were 1% high and 2% for 50 bond lengths, and 1% high and 13% for 53 coordination numbers. Between like materials the Tauc gap did no better than predicting no change. There were too few cases to judge dielectric constant κ. No formation energy or thermal conductivity was compared.", "properties": {"density": {"bar": "met", "least_change_taken_as_resolved": "10%"}, "Young's modulus": {"bar": "missed, with an error in a change of 20%, against a bar of 13% and 44% for predicting no change", "least_change_taken_as_resolved": "22%"}, "refractive index": {"bar": "missed, with an error in a change of 11%, against a bar of 3.5% and 22% for predicting no change", "least_change_taken_as_resolved": "13%"}, "mean bond length": {"bar": "missed, with an error in a change of 2.7% among films, against a bar of 2% and 22% for predicting no change", "least_change_taken_as_resolved": "4%"}, "mean coordination number": {"bar": "missed, with an error in a change of 13% (15% among films), against a bar of 10% and 69% for predicting no change", "least_change_taken_as_resolved": "17%"}}, "failed": {"Tauc gap, between like materials": "an error in a change of 29%, against a bar of 9% and 24% for predicting no change"}}, "atoms_in_the_cell": {"Ge": 38, "Te": 62}, "density_g_per_cm3": 5.553, "youngs_modulus_gpa": 22.739, "mean_coordination": 2.72, "mean_bond_length_angstrom": 2.698, "formation_energy_ev_per_atom": 0.064, "bulk_modulus_gpa": 19.516, "shear_modulus_gpa": 8.707, "failures": [], "structure_from_the_learned_potential": {"cubic_cell_side_angstrom": 14.57, "positions_angstrom": {"Ge": [[6.609, 8.219, 11.897], [0.397, 8.528, 11.93], [10.051, 5.473, 13.175], [3.67, 8.299, 14.004], [5.644, 1.106, 8.685], [9.031, 9.98, 7.161], [14.305, 13.893, 4.009], [0.571, 11.695, 9.201], [12.182, 7.844, 2.715], [3.638, 3.904, 6.453], [12.362, 3.925, 7.556], [13.866, 5.071, 10.849], [8.544, 6.688, 4.449], [8.834, 4.147, 4.332], [1.802, 7.926, 6.671], [0.247, 5.441, 14.338], [5.896, 5.009, 6.616], [5.165, 4.705, 12.6], [12.033, 11.478, 2.413], [4.603, 12.416, 14.228], [4.62, 11.326, 10.603], [2.732, 6.444, 10.067], [10.517, 0.226, 2.48], [5.375, 0.268, 4.726], [10.881, 6.93, 7.876], [1.693, 6.135, 3.276], [7.891, 12.441, 9.741], [2.282, 1.88, 3.079], [9.69, 8.671, 0.132], [2.801, 14.52, 1.537], [13.064, 0.713, 1.088], [9.38, 2.005, 1.098], [2.06, 14.569, 11.648], [8.359, 9.136, 3.685], [14.131, 0.645, 7.618], [10.714, 1.625, 12.428], [5.061, 8.377, 5.418], [11.21, 13.01, 8.888]], "Te": [[4.576, 7.39, 7.774], [5.154, 1.318, 1.577], [2.81, 8.891, 4.312], [3.105, 4.125, 2.063], [12.791, 6.616, 12.914], [4.062, 1.475, 12.305], [7.892, 2.405, 8.4], [13.768, 8.875, 6.109], [7.195, 2.515, 5.704], [6.602, 10.456, 5.131], [6.447, 13.428, 1.563], [1.335, 5.088, 5.848], [10.555, 9.957, 4.689], [12.478, 6.058, 5.964], [5.917, 6.217, 4.106], [5.434, 13.599, 7.154], [6.411, 11.25, 12.707], [14.294, 1.942, 3.713], [3.704, 12.825, 3.639], [13.965, 11.045, 11.418], [2.5, 10.304, 8.223], [13.708, 5.51, 2.377], [9.337, 8.322, 12.167], [14.182, 9.582, 3.496], [11.272, 1.754, 6.535], [12.132, 14.01, 13.374], [7.575, 3.614, 2.094], [11.403, 3.268, 14.546], [8.378, 7.022, 7.08], [1.494, 12.63, 5.457], [1.977, 4.872, 12.084], [13.223, 12.042, 7.427], [3.665, 2.898, 8.958], [14.463, 1.404, 12.059], [5.783, 6.819, 14.348], [8.322, 13.796, 3.762], [1.798, 14.08, 9.075], [0.151, 7.299, 9.459], [3.044, 1.502, 5.563], [5.952, 14.295, 10.913], [11.035, 4.936, 9.601], [1.402, 7.735, 0.576], [12.219, 9.398, 0.421], [11.842, 13.387, 4.647], [9.108, 12.976, 7.356], [2.267, 12.301, 12.91], [6.421, 5.829, 10.471], [0.629, 2.046, 0.054], [0.144, 3.233, 8.451], [11.141, 3.015, 3.989], [10.256, 12.819, 0.558], [11.116, 9.208, 8.975], [8.249, 1.052, 13.497], [6.769, 10.06, 9.266], [12.098, 0.829, 9.433], [14.408, 12.9, 1.577], [7.75, 3.677, 12.152], [9.551, 6.307, 1.161], [10.213, 11.882, 10.993], [3.27, 8.865, 11.434], [3.846, 10.322, 1.075], [7.81, 10.037, 1.283]]}}, "structure_relaxed_by_dft": {"cubic_cell_side_angstrom": 14.722, "positions_angstrom": {"Ge": [[6.598, 8.408, 12.062], [0.384, 8.638, 12.025], [10.172, 5.478, 13.251], [3.64, 8.484, 14.298], [5.837, 1.037, 8.815], [9.167, 10.107, 7.259], [14.419, 13.991, 3.957], [0.545, 11.95, 9.306], [12.242, 7.793, 2.687], [3.77, 3.737, 6.729], [12.408, 4.017, 7.487], [14.046, 5.144, 10.832], [8.543, 6.703, 4.495], [9.059, 4.187, 4.272], [1.889, 8.405, 6.859], [0.157, 5.386, 14.324], [5.978, 4.99, 6.716], [5.19, 4.853, 12.953], [12.181, 11.48, 2.304], [4.505, 12.63, 14.483], [4.748, 11.703, 10.848], [2.791, 6.658, 10.253], [10.594, 0.116, 2.445], [5.378, 0.404, 4.889], [11.085, 7.044, 7.872], [1.361, 6.201, 3.151], [8.044, 12.544, 9.778], [2.296, 1.887, 3.126], [9.818, 8.722, 0.073], [2.885, 14.605, 1.646], [13.135, 0.631, 1.023], [9.514, 1.975, 1.035], [2.097, 0.023, 11.831], [8.632, 9.179, 3.789], [14.33, 0.581, 7.557], [10.539, 1.437, 12.382], [5.153, 8.379, 5.563], [11.366, 13.313, 9.007]], "Te": [[4.611, 7.451, 7.971], [5.198, 1.27, 1.705], [2.964, 9.063, 4.472], [3.007, 4.188, 2.144], [12.863, 6.611, 12.88], [4.11, 1.397, 12.559], [8.031, 2.441, 8.542], [14.031, 9.166, 6.206], [7.395, 2.613, 5.787], [6.743, 10.433, 5.119], [6.508, 13.507, 1.748], [1.437, 4.97, 6.363], [10.746, 10.012, 4.98], [12.656, 6.129, 5.927], [5.924, 6.198, 4.193], [5.581, 13.728, 7.213], [6.351, 11.329, 13.02], [14.421, 1.892, 3.681], [3.888, 13.009, 3.768], [14.052, 11.099, 11.44], [2.542, 10.648, 8.287], [13.631, 5.462, 2.121], [9.338, 8.577, 12.262], [14.353, 9.399, 3.489], [11.507, 1.769, 6.47], [12.198, 14.156, 13.438], [7.736, 3.567, 2.097], [11.412, 3.21, 14.36], [8.539, 7.127, 7.131], [1.504, 12.781, 5.418], [1.956, 4.847, 12.005], [13.328, 12.291, 7.518], [3.855, 2.762, 9.251], [14.582, 1.418, 12.154], [5.876, 7.126, 14.555], [8.414, 14.039, 3.812], [1.825, 14.302, 9.208], [0.226, 7.441, 9.557], [2.992, 1.466, 5.667], [6.282, 14.292, 10.983], [11.191, 5.043, 9.589], [1.377, 7.607, 0.653], [12.384, 9.373, 0.384], [11.911, 13.494, 4.568], [9.227, 13.244, 7.48], [2.226, 12.461, 13.066], [6.402, 5.851, 10.712], [0.499, 2.013, 0.052], [0.141, 3.4, 8.377], [11.413, 3.107, 3.942], [10.4, 12.885, 0.539], [11.342, 9.313, 8.988], [8.193, 0.952, 13.746], [6.719, 10.299, 9.355], [12.37, 1.038, 9.443], [14.453, 12.964, 1.51], [7.655, 3.696, 12.295], [9.715, 6.357, 1.087], [10.316, 12.128, 11.087], [3.218, 9.04, 11.696], [3.689, 10.533, 1.196], [8.113, 10.172, 1.45]]}}, "run_times": ["melt and quench on a learned NEP in LAMMPS, and an anneal on PET-MAD-S 1.6, 6 runs (100 atoms): 1,000 to 1,334 s each on 4 vCPUs (AMD EPYC).", "r²SCAN+rVV10 relaxation in VASP, 4 runs (100 atoms): 1,297 to 2,132 s each on 16 vCPUs (AMD EPYC).", "r²SCAN response to a field in VASP, 2 runs (100 atoms): 1,858 to 4,070 s each on 16 vCPUs (AMD EPYC, Intel Xeon).", "r²SCAN+rVV10 force constants in VASP, 2 runs (100 atoms): 521 to 628 s each on 16 vCPUs (Intel Xeon).", "r²SCAN+rVV10 elastic constants in VASP, 4 runs (100 atoms): 1,036 to 1,435 s each on 16 vCPUs (AMD EPYC, Intel Xeon).", "HSE06 levels in VASP, 3 runs (100 atoms): 159 to 237 s each on 16 vCPUs (AMD EPYC, Intel Xeon).", "r²SCAN optical spectrum in VASP, 3 runs (100 atoms): 404 to 570 s each on 16 vCPUs (AMD EPYC, Intel Xeon).", "r²SCAN response to a field in VASP, with no result: 85 s on 16 vCPUs (Intel Xeon)."]}